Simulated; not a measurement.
{"formula": "LiTaO3", "space_group": "R3c", "property": "a dopant's or impurity's charge states, levels and formation energy", "of": {"defect": "Ca on Ta's site"}, "series": ["Guests on Ta's site in LiTaO3 (R3c)", "Ca on Ta's site in different crystals"], "results": {"r²SCAN": {"method": {"name": "r²SCAN supercell at one k-point, searched from several starting structures in PBEsol, corrected for its size, and set against HSE06's band edges, with the energies of the states that are stable or nearly so from a larger supercell of 190 atoms", "program": "VASP 6.6.1 for the supercells and the alignment of the band edges, and our DFT code for the host's permittivities, gap in HSE06 and competing phases, with our own scripts for the search, the relaxations and the size correction", "known_error": "As it's run here, against 16 measured levels of s and p elements on a site (12 in Si or Ge), this method was 0.09 eV off on average, or 7% of the gap (34% at worst), where guessing mid-gap is 31% off. That passed our mark. It gave no value for 2 more. The tests of the method as it's run here weren't blind: the calculation, and our rules for which values count, were refined after results on those cases had been seen, though nothing was fitted to them. Localised holes have come out as much as 0.8 eV too deep, which for Zn in Ga₂O₃ was 108% of the measured depth. Formation energies were checked only for 8 interstitial 3d metals in Si, and were 0.43 eV (16%) from measured ones on average, and mostly too low.", "formation_energies": "They are VASP's, all lowered by 0.01 eV, which is our DFT code's difference from it on single points at a charge of −3, each with its own elements. That is because VASP's PAW files here are lighter. At a charge of +1 the shifted energy still lies about 0.12 eV above our DFT code's."}, "values": {"host_band_gap_in_HSE06_eV": 5.44, "stable_charges": [1, -2, -3], "further_charges_may_be_stable": true, "transition_levels": [{"charges": "+1/-2", "rests_on": "the carrier's orbital in the distorted cell without it, which avoids self-interaction", "above_valence_band_eV": 1.41, "below_conduction_band_eV": 4.03}, {"charges": "-2/-3", "rests_on": "the carrier's orbital in the distorted cell without it, which avoids self-interaction", "above_valence_band_eV": 1.64, "below_conduction_band_eV": 3.8, "kind": "hole localised at the defect"}], "formation_energy_with_fermi_level_at_valence_band_top_eV": {"+1": 4.54, "0": 6.26, "-2": 8.78, "-3": 10.41}, "formation_energy_with_fermi_level_in_mid_gap_eV": 2.26, "growth_for_these_energies": {"favours_the_defect": "most", "chemical_potentials_from_elements_at_0_K_eV": {"Ca": -6.0, "Ta": -8.49}, "in_equilibrium_with": ["O₂ gas at 1000 K and 1 bar", "solid Li₃TaO₄ (structure from our own calculations)", "solid CaTa₂O₆ from the Materials Project"]}, "unpaired_electrons": {"+1": 0, "-2": 1, "-3": 0}, "capture_of_a_carrier": {"charge_before": 1, "captures": "electron", "zero_phonon_line_eV": 3.72, "relaxation_energy_eV": null, "mean_phonon_energy_meV": null, "huang_rhys_factor": null, "classical_barrier_to_nonradiative_capture_eV": null, "emission_peak_if_radiative_eV": null, "emission_width_at_300_K_eV": null}}, "bader_charges": {"method": "Bader's partition of r²SCAN's density in our DFT code, on VASP's structures and spins, in units of e. They are usually much smaller than formal charges.", "by_the_cell's_charge": {"+3": {"guest": 1.62, "atom_that_it_replaces": 3.05, "nearest_neighbours": [{"element": "O", "count": 6, "mean_charge": -0.9, "in_the_perfect_crystal": -1.32}]}, "+1": {"guest": 1.59, "atom_that_it_replaces": 3.05, "nearest_neighbours": [{"element": "O", "count": 6, "mean_charge": -1.01, "in_the_perfect_crystal": -1.32}]}, "−3": {"guest": 1.57, "atom_that_it_replaces": 3.05, "nearest_neighbours": [{"element": "O", "count": 6, "mean_charge": -1.32, "in_the_perfect_crystal": -1.32}]}}}, "second_code": {"method": "Our DFT code repeated the stable states in r²SCAN as single points on VASP's structures and spins, with its own PAW files and its own energies of the elements. It then searched each for a lower electronic state, with the spin free and the atoms held. The structures, the band edges, any change in a larger supercell and any hydrogen-like estimate are taken from the first calculation, so those aren't checked. For a localised carrier only the closed shell at its structure was repeated, since its energy is taken from that.", "levels_above_valence_band": {"(+1/−2)": {"VASP_eV": 1.41, "dft_eV": 1.45, "difference_as_percent_of_the_gap": 0.8}, "(−2/−3)": {"VASP_eV": 1.64, "dft_eV": 1.64, "difference_as_percent_of_the_gap": 0.0}}, "formation_energy_from_the_elements_in_mid_gap": {"VASP_eV": 4.76, "dft_eV": 4.75, "difference_as_percent": -0.3}, "search_by_charge": {"+3": "It found no state more than 0.05 eV lower.", "+1": "It found no state more than 0.05 eV lower.", "−3": "It found no state more than 0.05 eV lower."}}}, "HSE06": {"method": {"name": "HSE06 supercell at one k-point, with the atoms relaxed from where r²SCAN left them after a search in PBEsol, and also from where the other hybrid did, and corrected for its size, with r²SCAN's changes of energy in a larger supercell of 190 atoms", "program": "Our DFT code, after the semilocal runs in VASP 6.6.1, with our own scripts for the search, the relaxations and the size correction", "known_error": "As it's run here, against 18 measured levels of s and p elements on a site (13 in Si or Ge), this method was 0.08 eV off on average, or 9% of the gap (36% at worst), and mostly too high, where guessing mid-gap is 32% off. That passed our mark. The tests of the method as it's run here weren't blind: the calculation, and our rules for which values count, were refined after results on those cases had been seen, though nothing was fitted to them. It usually binds a localised hole less deeply than the study in r²SCAN does."}, "values": {"host_band_gap_eV": 5.43, "stable_charges": null, "transition_levels": [{"charges": "+3/+1", "above_valence_band_eV": null, "below_conduction_band_eV": null}, {"charges": "+1/-3", "above_valence_band_eV": 1.6, "below_conduction_band_eV": 3.83}]}}, "DD-RSH-CAM": {"method": {"name": "DD-RSH-CAM supercell at one k-point, with the atoms relaxed from where r²SCAN left them after a search in PBEsol, and corrected for its size, with r²SCAN's changes of energy in a larger supercell of 190 atoms", "program": "Our DFT code, after the semilocal runs in VASP 6.6.1, with our own scripts for the search, the relaxations and the size correction", "known_error": "As it's run here, against 16 measured levels of s and p elements on a site (13 in Si or Ge), this method was 0.10 eV off on average, or 10% of the gap (42% at worst), and mostly too high, where guessing mid-gap is 31% off. That passed our mark. It gave no value for 2 more. The tests of the method as it's run here weren't blind: the calculation, and our rules for which values count, were refined after results on those cases had been seen, though nothing was fitted to them. Localised holes have come out over 1 eV too deep, which for Li in MgO is over 150% of the measured depth."}, "values": {"host_band_gap_eV": 6.54, "stable_charges": null, "transition_levels": [{"charges": "+3/+1", "above_valence_band_eV": null, "below_conduction_band_eV": null}, {"charges": "+1/-2", "above_valence_band_eV": 2.41, "below_conduction_band_eV": 4.13}, {"charges": "-2/-3", "above_valence_band_eV": 2.44, "below_conduction_band_eV": 4.1}]}}}, "formation_energy_from_the_elements_in_mid_gap": {"about": "The guest comes from its element at 0 K, and any atom that it replaces returns to its own, so no compound limits their chemical potentials. The Fermi level is in the middle of HSE06's gap, and each method has its own lowest charge there. The elements have r²SCAN's structures and magnetic orders in each method, but for weak moments and moves worth under 0.05 eV, and any change that r²SCAN found in a larger supercell is added in each. Unless it's noted otherwise, the r²SCAN and rev-vdW-DF2 values are VASP's, shifted by our DFT code's difference from it on single points in r²SCAN. The HSE06 value comes from the same code and supercells as its levels, with no dispersion forces. The rev-vdW-DF2 value comes from single points in VASP on r²SCAN's structures and spins, at each charge within 0.5 eV of the lowest in r²SCAN. HSE06's and rev-vdW-DF2's formation energies haven't been checked against measurements. HSE06's value rests on elemental Ta, and a hybrid is poorly suited to a metal with partly filled d bands.", "r²SCAN": {"program": "VASP, shifted towards our DFT code", "charge": -3, "energy_eV": 4.75}, "HSE06": {"program": "our DFT code", "charge": -3, "energy_eV": 4.96, "by_charge_with_fermi_level_at_valence_band_top_eV": {"+1": 6.71, "−3": 13.1}}, "rev-vdW-DF2": {"program": "VASP, shifted towards our DFT code", "charge": -3, "energy_eV": 4.36}, "agreement": {"on_the_sign": "they agree", "spread_eV": 0.6, "spread_as_percent_of_the_mean_size": 13}}, "explaining_quantities": {"about": "These are for the first supercell, and the charges that came out stable, except those whose energy is only an estimate. Each functional relaxes from the last one's structure, and stops once it's predicted to gain under 8 meV more (16 in r²SCAN, after its first step), so distances may be a few hundredths of an Å off its own minimum, or still the last one's. One k-point can split bonds that should be equal, by as much as 6% for a soft centre in a narrow gap, and so a splitting of that size doesn't show a real distortion. A guest's move off its site may be false too. Orbitals are Kohn–Sham ones at the supercell's one k-point, which misses the band edges, and count from that functional's own valence-band top with no correction for the cell's charge, so they aren't transition levels. The nearest atoms needn't all be bonded.", "host_band_edges_on_r²SCAN's_structure_with_the_mean_potentials_aligned": {"r²SCAN": {"valence_band_top_eV": 0.0, "conduction_band_bottom_eV": 4.33}, "HSE06": {"valence_band_top_eV": -0.72, "conduction_band_bottom_eV": 4.71}}, "host_static_permittivity_in_r²SCAN_principal_values": [34.2, 39.5, 39.5], "r²SCAN": {"moments_and_shares": "within VASP's atomic spheres", "nearest_atoms_of_the_replaced_atom_Å": {"O": [1.92, 1.92, 1.92, 2.06, 2.07, 2.07]}, "by_charge": {"+3": {"is_settled": false, "nearest_atoms_Å": {"O": [2.15, 2.26, 2.37, 2.4, 2.49]}, "guest_off_its_site_Å": 0.22, "largest_move_of_a_host_atom_Å": 2.42, "the_cell's_moment_μB": 0, "highest_filled_orbital": {"percent_on_the_guest": 0}, "lowest_empty_orbital": {"eV": 3.87, "percent_on_the_guest": 1}}, "+1": {"nearest_atoms_Å": {"O": [2.2, 2.22, 2.22, 2.28, 2.47]}, "guest_off_its_site_Å": 0.1, "largest_move_of_a_host_atom_Å": 1.95, "the_cell's_moment_μB": 0, "highest_filled_orbital": {"eV": 0.17, "percent_on_the_guest": 1}, "lowest_empty_orbital": {"eV": 3.7, "percent_on_the_guest": 1}}, "-2": {"nearest_atoms_Å": {"O": [2.18, 2.18, 2.24, 2.26, 2.26, 2.26]}, "guest_off_its_site_Å": 0.02, "largest_move_of_a_host_atom_Å": 0.4, "percent_of_the_trapped_carrier_on_the_guest": 2}, "-3": {"nearest_atoms_Å": {"O": [2.18, 2.18, 2.27, 2.27, 2.28]}, "guest_off_its_site_Å": 0.04, "largest_move_of_a_host_atom_Å": 0.31, "the_cell's_moment_μB": 0, "highest_filled_orbital": {"eV": 0.22, "percent_on_the_guest": 1}, "lowest_empty_orbital": {"eV": 4.37, "percent_on_the_guest": 0}}}}, "HSE06": {"moments_and_shares": "Hirshfeld's and Voronoi's, in our DFT code", "nearest_atoms_of_the_replaced_atom_Å": {"O": [1.91, 1.91, 1.91, 2.06, 2.06, 2.07]}, "by_charge": {"+3": {"is_settled": false, "nearest_atoms_Å": {"O": [2.14, 2.18, 2.24, 2.35, 2.42, 2.52]}, "guest_off_its_site_Å": 0.21, "largest_move_of_a_host_atom_Å": 2.39, "the_cell's_moment_μB": 0, "highest_filled_orbital": {"eV": 0.15, "percent_on_the_guest": 1}, "lowest_empty_orbital": {"eV": 5.5, "percent_on_the_guest": 1}}, "+1": {"is_settled": false, "nearest_atoms_Å": {"O": [2.22, 2.27, 2.49]}, "guest_off_its_site_Å": 0.09, "largest_move_of_a_host_atom_Å": 1.96, "the_cell's_moment_μB": 0, "highest_filled_orbital": {"eV": 0.11, "percent_on_the_guest": 1}, "lowest_empty_orbital": {"eV": 5.36, "percent_on_the_guest": 0}}, "-3": {"is_settled": false, "nearest_atoms_Å": {"O": [2.18, 2.18, 2.18, 2.27, 2.27, 2.27]}, "guest_off_its_site_Å": 0.03, "largest_move_of_a_host_atom_Å": 0.3, "the_cell's_moment_μB": 0, "highest_filled_orbital": {"eV": 0.17, "percent_on_the_guest": 1}, "lowest_empty_orbital": {"eV": 5.52, "percent_on_the_guest": 0}}}}, "DD-RSH-CAM": {"moments_and_shares": "Hirshfeld's and Voronoi's, in our DFT code", "nearest_atoms_of_the_replaced_atom_Å": {"O": [1.9, 1.9, 1.91, 2.06, 2.06, 2.06]}, "by_charge": {"+3": {"is_settled": false, "nearest_atoms_Å": {"O": [2.15, 2.16, 2.24, 2.34, 2.43, 2.52]}, "guest_off_its_site_Å": 0.2, "largest_move_of_a_host_atom_Å": 2.37, "the_cell's_moment_μB": 0, "highest_filled_orbital": {"eV": 0.09, "percent_on_the_guest": 0}, "lowest_empty_orbital": {"eV": 6.64, "percent_on_the_guest": 0}}, "+1": {"is_settled": false, "nearest_atoms_Å": {"O": [2.18, 2.22, 2.27, 2.52]}, "guest_off_its_site_Å": 0.09, "largest_move_of_a_host_atom_Å": 1.97, "the_cell's_moment_μB": 0, "highest_filled_orbital": {"percent_on_the_guest": 1}, "lowest_empty_orbital": {"eV": 6.51, "percent_on_the_guest": 0}}, "-2": {"is_settled": false, "nearest_atoms_Å": {"O": [2.18, 2.18, 2.23, 2.26, 2.26, 2.26]}, "guest_off_its_site_Å": 0.05, "largest_move_of_a_host_atom_Å": 0.38, "the_cell's_moment_μB": 1, "moment_on_the_guest_μB": 0.01, "highest_filled_orbital": {"eV": 0.11, "percent_on_the_guest": 1}, "lowest_empty_orbital": {"eV": 4.52, "percent_on_the_guest": 2}}, "-3": {"is_settled": false, "nearest_atoms_Å": {"O": [2.18, 2.18, 2.18, 2.27, 2.27, 2.27]}, "guest_off_its_site_Å": 0.02, "largest_move_of_a_host_atom_Å": 0.31, "the_cell's_moment_μB": 0, "highest_filled_orbital": {"eV": 0.17, "percent_on_the_guest": 1}, "lowest_empty_orbital": {"eV": 6.65, "percent_on_the_guest": 0}}}}}, "structure": {"host": {"relaxed_in": "r²SCAN", "relaxed_by": "our DFT code", "cell": {"a": 5.137, "c": 13.801}, "sites": [["Li", "6a", 0, 0, 0], ["Ta", "6a", 0, 0, 0.2171], ["O", "18b", 0.0471, 0.3436, 0.286]], "starting_structure": "a measured one from the Crystallography Open Database"}, "defect_in_r²SCAN": {"supercell_vectors_Å": [[5.137, -8.898, 0.0], [-5.137, -8.898, 0.0], [-5.137, -2.966, -9.201]], "the_16_nearest_atoms_from_the_guest_by_charge_Å": {"+3, not settled": [["O", -0.63, 1.83, 0.94], ["O", -1.44, 0.07, -1.65], ["O", 1.15, 1.36, -1.39], ["O", 1.12, -1.68, -1.24], ["O", 0.88, -2.24, 0.09], ["O", -1.5, -1.85, 0.72], ["Li", -2.4, -1.51, -1.09], ["Li", 0.28, 2.94, -0.75], ["Li", 0.1, 0.1, -3.09], ["Li", -2.44, 1.61, 1.55], ["O", 1.04, -1.56, 2.89], ["Li", -0.16, -3.0, 1.7], ["O", 2.12, -2.73, 0.64], ["O", -3.39, -0.1, 1.0], ["Li", 3.08, -1.5, -1.07], ["O", -1.66, 0.16, 3.18]], "+1": [["O", 0.87, 1.48, -1.35], ["O", -0.8, 1.72, 1.1], ["O", -1.79, 0.0, -1.3], ["O", 0.69, -1.51, -1.47], ["O", -0.74, -1.55, 1.5], ["O", 0.24, -0.83, 2.31], ["Li", -0.03, -0.15, -2.87], ["Li", -0.06, 2.94, -0.52], ["Li", 2.54, -1.59, -1.08], ["Li", -2.72, -1.58, -0.71], ["Li", -2.6, 1.45, 1.69], ["O", 1.89, -2.79, 0.94], ["O", 3.42, 0.14, -1.12], ["Li", 2.59, 1.71, 1.86], ["Ta", 2.49, 1.48, -2.2], ["Li", 0.11, -3.26, 1.62]], "-2": [["O", -0.77, 1.78, 1.0], ["O", 1.93, -0.17, 1.0], ["O", -1.07, -1.7, 0.98], ["O", 0.92, 1.44, -1.47], ["O", -1.68, 0.09, -1.5], ["O", 0.8, -1.49, -1.5], ["Li", -0.01, 0.0, -2.84], ["Li", 2.55, -1.42, -0.65], ["Li", -0.02, 2.93, -0.66], ["Li", -2.56, -1.47, -0.81], ["Li", -2.55, 1.5, 1.58], ["Li", 2.6, 1.51, 1.6], ["Li", 0.1, -3.07, 1.63], ["O", -3.44, -0.19, 0.95], ["O", 1.94, -2.91, 0.94], ["O", 1.61, 3.17, 0.95]], "-3": [["O", 1.94, -0.17, 0.98], ["O", -1.13, -1.59, 0.97], ["O", -0.82, 1.78, 0.98], ["O", 0.78, -1.51, -1.51], ["O", -1.7, 0.09, -1.51], ["O", 0.91, 1.43, -1.52], ["Li", 0.0, 0.01, -2.85], ["Li", -2.49, -1.48, -0.69], ["Li", 2.53, -1.41, -0.68], ["Li", -0.04, 2.9, -0.68], ["Li", 0.0, -2.98, 1.57], ["Li", 2.59, 1.5, 1.57], ["Li", -2.59, 1.5, 1.58], ["O", 1.9, -2.91, 0.92], ["O", 1.57, 3.11, 0.92], ["O", -3.48, -0.19, 0.92]]}}}, "notes": {"on all the methods": ["Charges from +3 to −3 were calculated, in a supercell of 80 atoms whose images lie 10.3 Å apart. There, at one mean-value k-point, away from Γ, VASP relaxed 96 defect structures with PBEsol, and then, with r²SCAN, the best at each charge that the defect held. A relaxation stops, often at its first step in the second functional, once it is predicted to gain under 4 meV more in the first or 8 meV in the second (16 after its first step), and that gain is counted. One that runs out of steps may have up to 50 meV left. The size correction (after Kumagai and Oba) uses a static permittivity of 34 to 39 by axis. Of the structures in PBEsol, 44 began from random distortions, at charges of +3, +1, 0, −2 and −3, and seven of these came to no usable end. Where PBEsol left other forms near the best there, the lowest few were relaxed in r²SCAN too. Last, two in PBEsol began from the best structure of a nearby charge. That stage found no clearly lower state that is counted. Since the first supercell's size can decide between close structures, one more of them, at a charge of +1, was relaxed in r²SCAN in a larger one too. No clearly lower state came of that. Afterwards the best structure was relaxed again in r²SCAN with another net moment: 2 μB at −1. Such starting structures were picked by the spins that a hybrid or a second code had found in a first pass, by close d orbitals, or by the next charge's new spin. That gave no clearly lower state that is counted. With 2 μB at −1 it ended 0.51 eV lower in the first supercell, but that state couldn't be counted, so r²SCAN's energy at that charge isn't settled.", "This Ca has no valence electron left to give once the defect's charge is −3, so at +1 and +3 the further holes are on the host's atoms.", "Only the nearest neighbours are listed, so longer bonds may be left out.", "Every value leaves out spin–orbit coupling, which in r²SCAN narrows the host's gap by 0.12 eV (3%).", "The host was relaxed with its symmetry kept. On a coarser k-mesh that both codes took, VASP's gap with the supercell's PAW files differs from our DFT code's in HSE06 by −0.098 eV (−1.8%), and in DD-RSH-CAM by −0.198 eV (−3.0%). The conduction-band bottom is set by our DFT code's gap, so depths below it from VASP's cells would change by as much against VASP's own.", "DD-RSH-CAM's share of exact exchange comes from the electronic permittivity in r²SCAN, and wasn't made self-consistent. Fitted to the screening in the random-phase approximation on r²SCAN's bands, its inverse range is 1.42 Å⁻¹.", "The search can still miss a lower structure. In 91 settled defects of a random sample, twelve further random starting structures at each charge that they held lowered the least energy at some Fermi level by over 0.1 eV in 11, in r²SCAN's first supercell. The median of those falls was 0.4 eV (17% of the gap), and the largest 1.9 eV. Counting unstable charges too, 27 of 424 states fell by over 0.1 eV. This record's values include no such further random structures.", "To scale any error here, 0.1 eV is 1.8% of this crystal's gap in HSE06. The tests and other runs of ours that the methods' notes cite mostly used earlier builds of the programs."], "on r²SCAN": ["Aligned by the mean electrostatic potential, HSE06's valence-band top lies 0.72 eV below r²SCAN's, and its conduction-band bottom 0.38 eV above r²SCAN's, whose gap is 4.33 eV with the supercell's settings. Unless it is said below, a deep level stays put while those edges move, so its depth changes by that edge's shift.", "With r²SCAN, VASP also relaxed the states that are stable or nearly so in a larger supercell, of 190 atoms whose images lie 13.7 Å apart, and corrected them likewise. That changed their energies by +0.29 eV at +3, +0.07 eV at +1, −0.07 eV at 0, −0.10 eV at −1, −0.03 eV at −2, −0.07 eV at −2 with the hole trapped and −0.09 eV at −3. The results include those changes, while the structures and the relaxation that follows a capture are the first cell's. Any other charge takes the change of the nearest one that was repeated without a trapped carrier. Counting from the valence-band top, the first cell alone gave (+3/+1) unsettled at 1.13 eV; (+1/−2) at 1.46 eV; (−2/−3) at 1.65 eV.", "The level (+1/−2) takes more than one electron at once (negative U), and there the charge 0 lies 0.30 eV higher and −1 lies 0.76 eV higher. At the level (−2/−3) the hole is localised on a single O (one with 1 Ca, 2 Li and 1 Ta neighbours). Its energy is taken from the orbital that it empties, in the distorted cell with that orbital filled, since r²SCAN would spread it out, and moves with the valence-band top from r²SCAN to HSE06.", "At a charge of −3, it has 6 O at 2.18 to 2.28 Å, where Ta had 6 O at 1.91 to 2.07 Å. At a charge of +3, it has 6 O at 2.15 to 2.49 Å, where Ta had 6 O at 1.91 to 2.07 Å, and one O atom has moved 2.4 Å off its site, and two O have formed a bond of 1.45 Å. At a charge of −2 the defect has the localised hole. 73% of its orbital is on one O, with 12% on another O nearby. The first O's bond to Ta, of 1.87 Å, lengthens by 0.20 Å, its 2 bonds to Li, of 1.89 to 2.14 Å, lengthen by between 0.03 and 0.19 Å, and its bond to Ca, of 2.18 Å, lengthens by 0.05 Å.", "At a charge of −1 it or the atoms near it can rearrange, but the best such structure that was found misses being stable by 0.76 eV where it comes nearest: it has 6 O at 2.15 to 2.27 Å, where Ta had 6 O at 1.91 to 2.07 Å, and lies 0.3 Å off the site, and one O atom has moved 1.1 Å off its site, and two O have formed a bond of 1.53 Å.", "At a charge of +1 the defect can capture an electron from the conduction-band bottom, which frees 3.72 eV. The atoms then move, by 4.9 amu^½ Å in mass-weighted distance. Any error in HSE06's gap passes into these energies. This capture is at the level (+1/0), 1.71 eV above the valence-band top and 3.72 eV below the conduction-band bottom. That isn't among the levels above, since the state at a charge of 0 misses being stable by 0.30 eV where it comes nearest. In that state, with one unpaired electron and 73% of the atoms' spin on two O, it has 6 O at 2.15 to 2.27 Å, where Ta had 6 O at 1.91 to 2.07 Å, and one O atom has moved 1.6 Å off its site, and two O have formed a bond of 1.43 Å. With the atoms held, the captured electron's level lies near its band as the supercell's own run has that, which needn't be at the edge from which these energies count. So it may be mixed with that band's states, which would weaken the forces, and the relaxation energy, the phonons' energy, the Huang–Rhys factor, the barrier and any emission aren't settled. In our tests of an earlier version of this method in GaN, emission peaks were 0.15 to 0.9 eV too low, or 4 to 26% of its gap.", "These further numbers aren't settled. A state at a charge of +2 isn't counted, since this method can't put a further, loosely held hole on the same footing as the trapped first one. If it is counted, then by r²SCAN's own states, at +3, +2, +1, 0, −1, −2 and −3, without the trapped one, the metastable (+3/+2) lies 1.52 eV above the valence-band top.", "At a charge of +3, but for the move of the valence-band top to HSE06's, holes are bound hardly more deeply than a lone one is in the perfect crystal, if at all. So that charge isn't counted. But it may be real, since it has a new bond between the host's own O atoms, which in r²SCAN came out 0.48 eV lower than the lowest that we found in the perfect crystal. By this method a hole also traps itself in the perfect crystal, by 0.79 eV, so no more than the rest of its depth binds it to the defect. Whether a charge more positive than +1 is stable isn't known, since that turns on an energy that this method can't give.", "These numbers aren't settled, and are only for information. With the Fermi level at the valence-band top, the formation energy came out at 2.51 eV at a charge of +3 and 8.13 eV at −1. Counted from the valence-band top, the runs put the level (+3/+1) at 1.01 eV.", "O₂ is taken as no richer than at 1000 K and 1 bar, and all else is at 0 K. With the Fermi level less than 1.97 eV below the conduction-band bottom its energy is below zero, so it would form until it had pushed the Fermi level back.", "In such a compound of Ta, HSE06's gap may be too wide as well as too narrow, and the levels' depths err with it. The edges' error also passes into the formation energies of charged states, and of those with a shallow or localised carrier.", "The chemical potentials rest on energies at 0 K in r²SCAN, by our DFT code, of the elements, the host and any competing phases, each relaxed within its symmetry and searched for lower magnetic states in small cells. Those phases were picked from lists of known and predicted crystals by earlier calculations and learned potentials' estimates, so one may have been missed. Unmeasured cells that seem to be only the host with a little of the guest weren't counted.", "Between the charges +3 and +1 this Ca's Bader charge changes by only 0.03 e, so the carriers that make that difference probably lie mostly on the host's atoms.", "Between the charges +1 and −3 this Ca's Bader charge changes by only 0.02 e, so the carriers that make that difference probably lie mostly on the host's atoms."], "on HSE06": ["Our DFT code then relaxed the perfect cell and ten of the defect's structures in HSE06, on the same lattice. The perfect cell's atoms moved by up to 0.02 Å, which gained 0.08 eV, and the defect's structures were given the same moves beforehand. The valence-band top and the gap of 5.43 eV are HSE06's by our DFT code for the crystal's own cell, whose atoms were relaxed likewise, but on a k-mesh and with its symmetry kept. That narrowed the gap by 0.01 eV.", "The study in r²SCAN has these doubts. At a charge of +3, but for the move of the valence-band top to HSE06's, holes are bound hardly more deeply than a lone one is in the perfect crystal, if at all. So that charge isn't counted. But it may be real, since it has a new bond between the host's own O atoms, which in r²SCAN came out 0.48 eV lower than the lowest that we found in the perfect crystal. By this method a hole also traps itself in the perfect crystal, by 0.79 eV, so no more than the rest of its depth binds it to the defect. Whether a charge more positive than +1 is stable isn't known, since that turns on an energy that this method can't give. The hybrid started only from its structures and what those became in the other hybrid, so a level beside a charge of +3 isn't settled here either.", "At each structure's end our DFT code searched for a lower electronic state, with the net spin free. The atoms were held in that search, so it can miss a state that is lower only once they have moved. For the states that count it found none more than 0.03 eV lower.", "At a charge of −2 the defect was also relaxed from the structure and spin that it has in DD-RSH-CAM, which gave no clearly lower state that it holds tightly.", "With r²SCAN, VASP also relaxed the states that are stable or nearly so in a larger supercell, of 190 atoms whose images lie 13.7 Å apart, and corrected them likewise. That changed their energies by +0.29 eV at +3, +0.07 eV at +1, −0.07 eV at 0, −0.10 eV at −1, −0.07 eV at −2 and −0.09 eV at −3. HSE06 wasn't run in that cell, and its energies at those charges are given the same changes. Any other charge takes the change of the nearest one that was repeated without a trapped carrier. Where its own hole is spread and not trapped, that state takes the change of the one without it.", "As the Fermi level rises through the gap, the defect's charge seems to go from +3 to +1, then −3. (+3/+1) isn't settled, and came out 1.13 eV above the valence-band top and 4.29 eV below the conduction-band bottom. It takes more than one electron at once (negative U), and there the charge +2 lies 0.69 eV higher. (+1/−3) lies 1.60 eV above the valence-band top and 3.83 eV below the conduction-band bottom. It takes more than one electron at once (negative U), and there the charge 0 lies 0.32 eV higher, −1 lies 0.46 eV higher and −2 lies 0.21 eV higher.", "Counting from the valence-band top, the study from r²SCAN's energies, in HSE06's gap of 5.44 eV on r²SCAN's structure, has (+3/+1) unsettled at 1.02 eV; (+1/−2) at 1.41 eV; (−2/−3) at 1.64 eV. That study's energy at a charge of −2 isn't plain r²SCAN's, whose self-interaction tends to spread a carrier. The trapped hole's energy is taken from its orbital, as calculated in the same structure without that carrier. Not all of that study's levels are settled.", "At a charge of −3, it has 6 O at 2.18 to 2.27 Å, where Ta had 6 O at 1.90 to 2.07 Å. At a charge of +3, it has 6 O at 2.14 to 2.52 Å, where Ta had 6 O at 1.90 to 2.07 Å, and one O atom has moved 2.4 Å off its site, and two O have formed a bond of 1.40 Å.", "The defect's own relaxation in HSE06 gained 0.14 eV at +3, 0.13 eV at +2, 0.09 eV at +1, 0.11 eV at 0, 0.70 eV at −1, 0.03 eV at −2 and 0.01 eV at −3. With self-interaction taken out, the study in r²SCAN traps a hole 1.64 eV from the valence-band top, at a charge of −2. Methods can differ by half an eV or more on such a carrier, even on one structure.", "The following capture's numbers are only for information, and aren't settled, since one of its two states isn't counted as stable. Its luminescence isn't settled, since with the atoms held the charge of 0 didn't stay on the defect, so these numbers are only for information. Of that relaxation, 0.25 eV is the correction for the cell's size, mostly for the ions' polarisation beyond it. The motion and its forces are only those within the cell. That makes the band 0.48 eV wide at half its height in the cold, and 0.99 eV at 300 K. The two states' parabolas cross 0.00 eV up, which is the classical barrier to capture without light. Any error in HSE06's gap passes into these energies. That isn't among the levels above, since the state at a charge of 0 misses being stable by 0.32 eV where it comes nearest. In that state, with one unpaired electron and 76% of the atoms' spin on two O, it has 6 O at 2.12 to 2.29 Å, where Ta had 6 O at 1.90 to 2.07 Å, and lies 0.3 Å off the site, and one O atom has moved 1.7 Å off its site, and two O have formed a bond of 1.33 Å.", "In such a compound of Ta, HSE06's gap may be too wide as well as too narrow, and the levels' depths err with it.", "At a charge of +3, some of the holes are in a bond between the host's own O atoms. In HSE06 the lowest such bond that we found in the perfect crystal, calculated likewise, has its own level (+2/0) 0.88 eV above the valence-band top. The perfect crystal wasn't tried with several such bonds, which may attract each other, so a level at which a second one forms may still be the host's."], "on DD-RSH-CAM": ["Our DFT code then relaxed the perfect cell and nine of the defect's structures in DD-RSH-CAM, on the same lattice. The perfect cell's atoms moved by up to 0.04 Å, which gained 0.30 eV, and the defect's structures were given the same moves beforehand. The valence-band top and the gap of 6.54 eV are DD-RSH-CAM's by our DFT code for the crystal's own cell, whose atoms were relaxed likewise, but on a k-mesh and with its symmetry kept. That narrowed the gap by 0.01 eV. DD-RSH-CAM's share of exact exchange falls from 100% at short range to 22% at long range, which is the inverse of the crystal's electronic permittivity, and is half way between at 0.3 Å. Where a band edge is made of d levels whose shell isn't full, DD-RSH-CAM's gap can be far too wide: by 1 to 3 eV in the monoxides from MnO to NiO (Liu et al., 2020, J. Phys.: Condens. Matter 32, 015502). In our tests it is 0.7 eV too wide in TiO₂, whose shell is empty, and in LiCoO₂, whose cobalt has no moment, it is 6.5 eV where HSE06 gives 4.2.", "The study in r²SCAN has these doubts. At a charge of +3, but for the move of the valence-band top to HSE06's, holes are bound hardly more deeply than a lone one is in the perfect crystal, if at all. So that charge isn't counted. But it may be real, since it has a new bond between the host's own O atoms, which in r²SCAN came out 0.48 eV lower than the lowest that we found in the perfect crystal. By this method a hole also traps itself in the perfect crystal, by 0.79 eV, so no more than the rest of its depth binds it to the defect. Whether a charge more positive than +1 is stable isn't known, since that turns on an energy that this method can't give. The hybrid started only from its structures, so a level beside a charge of +3 isn't settled here either.", "At each structure's end our DFT code searched for a lower electronic state, with the net spin free. The atoms were held in that search, so it can miss a state that is lower only once they have moved. For the states that count it found none more than 0.03 eV lower.", "With r²SCAN, VASP also relaxed the states that are stable or nearly so in a larger supercell, of 190 atoms whose images lie 13.7 Å apart, and corrected them likewise. That changed their energies by +0.29 eV at +3, +0.07 eV at +1, −0.07 eV at 0, −0.10 eV at −1, −0.07 eV at −2 and −0.09 eV at −3. DD-RSH-CAM wasn't run in that cell, and its energies at those charges are given the same changes. Any other charge takes the change of the nearest one that was repeated without a trapped carrier. Where its own hole is spread and not trapped, that state takes the change of the one without it.", "As the Fermi level rises through the gap, the defect's charge seems to go from +3 to +1, then −2, then −3. (+3/+1) isn't settled, and came out 1.94 eV above the valence-band top and 4.60 eV below the conduction-band bottom. It takes more than one electron at once (negative U), and there the charge +2 lies 0.59 eV higher. (+1/−2) lies 2.41 eV above the valence-band top and 4.13 eV below the conduction-band bottom. It takes more than one electron at once (negative U), and there the charge 0 lies 0.23 eV higher and −1 lies 0.04 eV higher. (−2/−3) lies 2.44 eV above the valence-band top and 4.10 eV below the conduction-band bottom.", "Counting from the valence-band top, the study from r²SCAN's energies, in HSE06's gap of 5.4 eV, has (+3/+1) unsettled at 1.02 eV; (+1/−2) at 1.41 eV; (−2/−3) at 1.64 eV. That puts (+1/−2) 4.03 eV and (−2/−3) 3.80 eV below HSE06's conduction-band bottom. That study's energy at a charge of −2 isn't plain r²SCAN's, whose self-interaction tends to spread a carrier. The trapped hole's energy is taken from its orbital, as calculated in the same structure without that carrier. Not all of that study's levels are settled.", "At a charge of −3, it has 6 O at 2.18 to 2.27 Å, where Ta had 6 O at 1.90 to 2.07 Å. At a charge of −2, with one unpaired electron and 85% of the atoms' spin on one O, it has 6 O at 2.18 to 2.26 Å, where Ta had 6 O at 1.90 to 2.07 Å. At a charge of +1, it has 6 O at 2.18 to 2.52 Å, where Ta had 6 O at 1.90 to 2.07 Å, and one O atom has moved 2.0 Å off its site, and two O have formed a bond of 1.39 Å. At a charge of +3, it has 6 O at 2.15 to 2.52 Å, where Ta had 6 O at 1.90 to 2.07 Å, and one O atom has moved 2.4 Å off its site, and two O have formed a bond of 1.39 Å.", "The defect's own relaxation in DD-RSH-CAM gained 0.35 eV at +3, 0.37 eV at +2, 0.22 eV at +1, 0.24 eV at 0, 0.90 eV at −1, 0.09 eV at −2 and 0.04 eV at −3. With self-interaction taken out, the study in r²SCAN traps a hole 1.64 eV from the valence-band top, at a charge of −2. Methods can differ by half an eV or more on such a carrier, even on one structure.", "The following capture's numbers are only for information, and aren't settled, since one of its two states isn't counted as stable. At a charge of +1 the defect can capture an electron from the conduction-band bottom, which frees 3.89 eV. Its luminescence isn't settled, since with the atoms held the charge of 0 didn't stay on the defect, so these numbers are only for information. Of that relaxation, 0.25 eV is the correction for the cell's size, mostly for the ions' polarisation beyond it. The motion and its forces are only those within the cell. That makes the band 0.52 eV wide at half its height in the cold, and 1.01 eV at 300 K. The two states' parabolas cross 0.01 eV up, which is the classical barrier to capture without light. Any error in DD-RSH-CAM's gap passes into these energies. This capture is at the level (+1/0), 2.65 eV above the valence-band top and 3.89 eV below the conduction-band bottom. That isn't among the levels above, since the state at a charge of 0 misses being stable by 0.23 eV where it comes nearest. In that state, with one unpaired electron and 60% of the atoms' spin on one O, it has 6 O at 2.12 to 2.28 Å, where Ta had 6 O at 1.90 to 2.07 Å, and lies 0.3 Å off the site, and one O atom has moved 1.8 Å off its site, and two O have formed a bond of 1.31 Å.", "The search can miss holes that are trapped on separate anions, and the hybrid was given a further start for them only where its notes say so, on one choice of atoms. So a state with several holes may lie lower than any here, by some tenths of an eV or more, which would move or add levels on the valence band's side.", "At a charge of +3, some of the holes are in a bond between the host's own O atoms. In DD-RSH-CAM the lowest such bond that we found in the perfect crystal, calculated likewise, has its own level (+2/0) 1.66 eV above the valence-band top. The perfect crystal wasn't tried with several such bonds, which may attract each other, so a level at which a second one forms may still be the host's."]}, "run_times": ["HSE06 single point, with a search for lower states, in our DFT code, 2 runs (80 atoms): 482 to 678 s each on 8 vCPUs (AMD EPYC, Intel Xeon).", "HSE06 relaxation, with a search for lower states, in our DFT code, 11 runs (80 atoms): 239 to 9,872 s each on 8 vCPUs (AMD EPYC, Intel Xeon).", "HSE06 band edges of the host in our DFT code (10 atoms): 16 s on 16 vCPUs (AMD EPYC).", "HSE06 relaxation of the host's own cell in our DFT code (10 atoms): 72 s on 8 vCPUs (Intel Xeon).", "HSE06 band edges of the host in our DFT code (10 atoms): 183 s on 8 vCPUs (Intel Xeon).", "DD-RSH-CAM single point, with a search for lower states, in our DFT code, 2 runs (80 atoms): 613 to 967 s each on 8 vCPUs (AMD EPYC).", "DD-RSH-CAM relaxation, with a search for lower states, in our DFT code, 10 runs (80 atoms): 610 to 6,524 s each on 8 vCPUs (AMD EPYC, Intel Xeon).", "DD-RSH-CAM band edges of the host in our DFT code (10 atoms): 32 s on 16 vCPUs (AMD EPYC).", "DD-RSH-CAM relaxation of the host's own cell in our DFT code (10 atoms): 115 s on 8 vCPUs (AMD EPYC).", "DD-RSH-CAM band edges of the host in our DFT code (10 atoms): 120 s on 8 vCPUs (AMD EPYC).", "HSE06 single point of a reference in our DFT code, 2 runs (1 atoms): 13 to 27 s each on 8 vCPUs (AMD EPYC).", "r²SCAN single point, with a search for lower states, in our DFT code, 5 runs (80 atoms): 50 to 77 s each on 8 vCPUs (AMD EPYC, Intel Xeon).", "r²SCAN single point of a reference in our DFT code, 2 runs (1 atoms): 3 to 4 s each on 8 vCPUs (AMD EPYC)."]}